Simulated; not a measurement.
{"formula": "CaPd2PtB", "space_group": "P4mm", "property": "optical response and colour of a metal", "method": {"name": "r²SCAN", "program": "dft", "known_error": "In our tests on 21 metals, its reflectance near 633 nm missed the measured one by 4 percentage points in the median, but by 19 to 28 in copper, TiN and AuAl₂, and in an earlier test by 38 in VN."}, "notes": ["The spectrum is that of independent particles, without local fields or spin–orbit coupling. The free electrons' damping isn't calculated, but taken as 0.1 eV. The transitions between bands are smeared by 0.1 eV, and their lifetimes, which would smooth peaks and dips, are left out.", "A reflectance is a flat surface's at normal incidence, and the colour is that of its mirror reflection in daylight. They and ε are means over polarisations. The film is free-standing and has that mean ε, and the sunlight is AM1.5G. The sphere is far smaller than the wavelength, and a value for a range is a mean over photon energy. The dip is the lowest clear local minimum from 390 to 750 nm, and its place is only rough.", "The lowest plasmon is taken as the first energy at which ε₁ rises through zero with an ε₂ under 2, or under 5 if that zero is sharp. The strongest peak of energy loss can lie far higher. Over 8 eV ε₁ often grazes zero, so the plasmon can be many eV wide, and another zero could have counted. Its energy hasn't been tested against measurement."], "structure": {"cell": {"a": 4.038, "c": 4.801}, "sites": [["Ca", "1a", 0, 0, 0], ["Pd", "2c", 0.5, 0, 0.4893], ["Pt", "1b", 0.5, 0.5, 0.8955], ["B", "1b", 0.5, 0.5, 0.3133]], "relaxed_in": "r²SCAN", "starting_structure": "a calculated one, made by putting other elements into a structure from the Materials Project or the Crystallography Open Database and relaxing it with the learned potential PET-OMat"}, "values": {"unscreened_plasma_energy_of_free_electrons_eV": 4.89, "least_unscreened_plasma_energy_over_polarisations_eV": 4.08, "polarisation_of_plasmon_and_onset": "along c", "lowest_plasmon_eV": 9.02, "interband_onset_eV": null, "reflectance_percent": {"450 nm": 56, "550 nm": 55, "633 nm": 52, "650 nm": 52}, "permittivity_at_633_nm": {"ε1": 2.3, "ε2": 21}, "dip_in_reflectance": {"wavelength_nm": 650, "reflectance_percent": 52}, "interband_ε2": {"0.5 eV": 37, "0.75 eV": 18, "1 eV": 19, "1.25 eV": 25, "1.5 eV": 22, "2 eV": 21, "3 eV": 12, "5 eV": 4.8}, "colour_CIELAB": {"L*": 79, "a*": -2, "b*": -1, "C*": 2}, "sunlight_absorbed_by_an_opaque_piece_percent": 42, "daylight_through_a_10_nm_film_percent": 21, "width_of_hyperbolic_range_eV": 0.0, "absorption_of_a_small_sphere_in_water_um2_per_um3": {"400 to 700 nm": 16, "700 to 1350 nm": 5.4}, "mean_interband_ε2_from_800_to_2500_nm": 23}, "ground_state": {"method": "r²SCAN", "program": "dft", "energy_above_hull_meV_per_atom": 37, "magnetic_order": "none"}, "notes_on_the_results": {"notes": ["The free electrons' plasma energy is 4.89 eV (4.1 across c and 6.2 along c). The plasmon is given for light polarised along c, where the crystal conducts best. That polarisation's ε₁ first rises through zero at 1.92 eV, but with an ε₂ of 14 that is too damped to count as a plasmon. The lowest zero that is sharp, or has little loss, is the plasmon at 9.02 eV.", "Up to 8 eV, the mean ε₂ of the transitions between bands has local peaks of 37 at 0.5 eV and 25 at 1.3 eV. For light polarised along c, the ε₂ of the transitions between bands is already over 1 at 0.3 eV, the lowest energy that is looked at, so no onset is given. A clear window, in which it stays under 1 just above the plasmon, is looked for only where the plasmon lies under 5 eV.", "At 633 nm, depending on the polarisation, it reflects 55% across c and 47% along c, a contrast of 8 points.", "Between 0.5 and 5 eV, a small sphere of it in water absorbs with its most prominent peak at 4.80 eV, where its cross-section for each volume is 85 μm² per μm³ and ε is −1.3 + 3.9i for the polarisation that absorbs most. The sphere's plasmon needs ε₁ near −3.5 and a small ε₂.", "From 0.74 eV to 1.92 eV, ε₁ is negative for one polarisation and positive for another, and that is the widest of several such stretches. But to count as hyperbolic it has to be larger in size than ε₂ in both, and no such range is 0.05 eV wide. Within that stretch it comes nearest at 0.96 eV, where ε is 14 + 22i across c and −37 + 20i along c."]}, "run_times": {"this_property": ["r²SCAN single point with independent-particle optics (5 atoms, 768 k-points, 384-point k-mesh for the optics, 79 bands, k·p interpolation between the k-points): 53 s on 4 vCPUs (AMD EPYC)."]}}